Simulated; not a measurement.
{"formula": "MgMn3CrO8", "space_group": "C2/m", "property": "effective masses", "method": {"name": "r²SCAN+U without spin–orbit coupling or phonons, as the bare bands' conductivity masses, averaged over each edge's carriers at 300 K", "program": "The DFT code and BoltzTraP2 26.3.1", "known_error": "We have no test on magnets, whose masses depend strongly on the functional and the U."}, "notes": ["A carrier's mass is the harmonic mean over directions.", "The distance to the next band is the least at one k-point, among the states within 0.1 eV of the edge.", "A density-of-states mass is that of one band with both spins which would hold as many carriers.", "The moments are held in their order, which a real crystal may have lost at 300 K. Another order, even of nearly the same energy, can halve or double a heavy mass.", "These masses can depend strongly on the U, and with the same U two codes differed by a quarter in one of our tests. Real carriers in such a crystal may hop as small polarons, which are left out.", "Coordinates of k are in the reciprocal axes of the conventional cell.", "The remaining notes are on the crystal's structure and ground state.", "In our tests on oxides, the gap in r²SCAN with a U missed measured ones by 0.5 eV on average, and was about as often too wide as too narrow.", "r²SCAN+U can choose the wrong magnetic order, or give one to a crystal that really has none."], "caution": "Some of these results are doubtful; see the notes after them.", "values": {"electron_mass_mₑ": 1.1, "electron_masses_by_direction_mₑ": {"at 18° from the normal to the bc plane": 0.88, "at 18° from c": 1.1, "along b": 1.2}, "electron_density_of_states_mass_mₑ": 0.64, "effective_density_of_conduction_states_at_300_K_per_cm3": 1.3e+19, "conduction_bottom_at": "zone-boundary point k = (1, 0, 0)", "distance_to_the_next_conduction_band_of_its_spin_eV": 0.38, "distance_to_the_conduction_bottom_of_the_other_spin_eV": 0.68, "hole_mass_mₑ": 2.1, "hole_masses_by_direction_mₑ": {"at 27° from the normal to the ab plane": 1.1, "along b": 2.2, "at 6° from [10−1]": 11}, "hole_density_of_states_mass_mₑ": 1.8, "effective_density_of_valence_states_at_300_K_per_cm3": 6e+19, "valence_top_at": "Γ", "distance_to_the_next_valence_band_of_its_spin_eV": 1.66, "distance_to_the_valence_top_of_the_other_spin_eV": 1.37}, "structure": {"cell": {"a": 9.886, "b": 5.76, "c": 5.747, "beta": 122.07}, "sites": [["Mg", "2a", 0, 0, 0], ["Mn", "2b", 0, 0.5, 0], ["Mn", "4f", 0.25, 0.25, 0.5], ["Cr", "2d", 0, 0.5, 0.5], ["O", "4i", 0.2412, 0, 0.703], ["O", "4i", 0.2593, 0, 0.2866], ["O", "8j", 0.0227, 0.2686, 0.2607]], "relaxed_in": "r²SCAN+U (U = 1.7 eV on Mn and 1 eV on Cr)", "starting_structure": "a calculated one from the Materials Project"}, "ground_state": {"method": "r²SCAN+U", "program": "dft", "energy_above_hull_meV_per_atom": 88, "magnetic_order": "ferrimagnetic"}, "notes_on_the_results": {"notes": ["The gap of these bands, 0.49 eV, is well under HSE06's, 1.82, but HSE06 can overstate the gaps of such compounds, so either may be the nearer.", "The real crystal may be a metal, without these band edges.", "The remaining notes are on the crystal's structure and ground state.", "The crystal's relaxation began in space group P-1 with 13 atoms in the primitive cell, and ended within 0.03 Å of the higher symmetry of space group C2/m.", "Another structure of this formula, one from the Materials Project in space group Cm, lies 41 meV per atom below the crystal."]}, "run_times": {"this_property": ["r²SCAN+U single point with band energies, 5 runs (13 atoms, 294 k-points, spin-polarised): from 25 s (bands at 320 k-points) to 68 s (bands at 289 k-points) on 16 vCPUs (Intel Xeon), summing to 3.1 min.", "BoltzTraP2, band interpolation and Boltzmann transport (13 atoms, 3 bands, 604 irreducible k-points): 7 s on 4 vCPUs (AMD EPYC).", "Together these used 50 vCPU-minutes."]}}